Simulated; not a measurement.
{"formula": "BaMnSn2Se4", "space_group": "Cmcm", "property": "a calculation that gave no result", "of": {"calculation": "the electrons' response", "settings": {"functional": "hse06"}}, "method": {"name": "the electrons' response in HSE06, for the crystal as relaxed in r²SCAN+rVV10", "program": "dft"}, "notes": ["The remaining notes are on the crystal's structure and ground state.", "Without a U, the gap in r²SCAN+rVV10 of a compound with moments on an open d shell can be several times too narrow.", "r²SCAN+rVV10 can choose the wrong magnetic order, or give one to a crystal that really has none."], "structure": {"cell": {"a": 4.265, "b": 14.354, "c": 14.79}, "sites": [["Ba", "4c", 0, 0.1113, 0.25], ["Mn", "4c", 0, 0.841, 0.25], ["Sn", "8f", 0, 0.3702, 0.0488], ["Se", "4a", 0, 0, 0], ["Se", "4c", 0, 0.4362, 0.25], ["Se", "8f", 0, 0.2718, 0.6214]], "relaxed_in": "r²SCAN+rVV10", "starting_structure": "a calculated one from the Alexandria database"}, "ground_state": {"method": "r²SCAN+rVV10", "program": "dft", "energy_above_hull_meV_per_atom": 85, "magnetic_order": "antiferromagnetic"}, "notes_on_the_results": {"notes": ["It was stopped before it finished."]}, "run_times": {"this_calculation": ["HSE06 single point (32 atoms, 12 k-points, spin-polarised): 2.8 min on 16 vCPUs (Intel Xeon).", "HSE06 DFPT permittivity and Born charges with their ground state, unfinished (32 atoms, 12 k-points, spin-polarised): 10 h on 32 vCPUs (Intel Xeon).", "Together these used 321 vCPU-hours."]}}